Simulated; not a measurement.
{"formula": "BiCuP2Se6", "space_group": "R-3", "property": "band gap under pressure", "method": {"name": "r²SCAN+rVV10, from cells of slightly less and more volume with the shape and atoms relaxed, at 0 K", "program": "dft", "known_error": "In our tests of r²SCAN on nine mostly stiff crystals without moments, the gap's dE/d ln V was on average 1.0 eV from the measured one and its dE/dP 7 meV per GPa, though a soft crystal's error per GPa can be many times that."}, "notes": ["Its molecules, chains or layers are only weakly bound to one another, so the modulus, and any slope per GPa, is rough.", "The slopes leave out spin–orbit coupling, which can change them.", "The remaining notes are on the crystal's structure and ground state.", "r²SCAN+rVV10 puts Cu's and Ag's filled d levels too high, so such a compound's gap is typically 0.6 to 1.1 eV too narrow, and can close.", "With spin–orbit coupling a gap in r²SCAN+rVV10 is usually too narrow, so it needn't be nearer the real one than the gap without."], "caution": "Some of these results are doubtful; see the notes after them.", "structure": {"cell": {"a": 6.566, "c": 80.957}, "sites": [["Bi", "6c", 0, 0, 0.0454], ["Bi", "6c", 0, 0, 0.2047], ["Cu", "6c", 0, 0, 0.3585], ["Cu", "6c", 0, 0, 0.4423], ["P", "6c", 0, 0, 0.1117], ["P", "6c", 0, 0, 0.1397], ["P", "6c", 0, 0, 0.2769], ["P", "6c", 0, 0, 0.3049], ["Se", "18f", 0.0198, 0.3405, 0.7695], ["Se", "18f", 0.0088, 0.3833, 0.1864], ["Se", "18f", 0.0156, 0.3278, 0.6861], ["Se", "18f", 0.0119, 0.6233, 0.0634]], "relaxed_in": "r²SCAN+rVV10", "starting_structure": "a measured one from the Crystallography Open Database"}, "values": {"gap_slope_with_pressure_meV_per_GPa": -9.9, "gap_slope_with_log_volume_eV": 0.23, "least_direct_gap_slope_with_log_volume_eV": 0.02, "hydrostatic_bulk_modulus_GPa": 22.9}, "ground_state": {"method": "r²SCAN+rVV10", "program": "dft", "energy_above_hull_meV_per_atom": 6, "band_gap_eV": 1.24, "band_gap_with_spin_orbit_eV": 1.02, "magnetic_order": "none"}, "notes_on_the_results": {"notes": ["With 2% less and more volume (steps of 0.02 in ln V), and the shape and atoms relaxed, the pressure changes by +0.50 and −0.41 GPa, which is a bulk modulus of 22.9 GPa. Each 1% of volume changes a by 0.14% and c by 0.71%.", "The r²SCAN+rVV10 gap changes by −4 meV when squeezed and by +5 meV when stretched, so dE/d ln V is 0.23 eV and dE/dP is −9.9 meV per GPa.", "The least direct gap changes by −1 meV when squeezed and by 0 meV when stretched, so its dE/d ln V is 0.02 eV and its dE/dP is −0.9 meV per GPa.", "A slope of under 1 eV in the volume is within the method's error, so even its sign is unsure.", "The remaining notes are on the crystal's structure and ground state.", "The crystal's relaxation moved far from the starting structure.", "The ground state's band edges weren't searched for again with spin–orbit coupling, so its gap with that may be too wide."]}, "run_times": {"this_property": ["r²SCAN+rVV10 relaxation in a fixed cell, 5 runs (40 atoms, 49 k-points): from 21 s (1 step) to 2.0 min (4 steps) on 16 vCPUs, summing to 5.9 min.", "r²SCAN+rVV10 single point with band energies, 3 runs (40 atoms, 16 k-points, bands at 17 k-points): 44 to 68 s each on 16 vCPUs, summing to 2.9 min.", "Together these used 2.3 vCPU-hours."]}}